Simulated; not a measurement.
{"formula": "Rb2LiGeBr5", "space_group": "Cmc2_1", "property": "electric field gradients and quadrupole couplings", "method": {"name": "r²SCAN+rVV10", "program": "dft", "known_error": "In our tests on 74 crystals, 83 quadrupole couplings of various elements lay typically 10% from the measured ones, and within 25% four times in five, though small ones can be far off."}, "notes": ["The gradients are for atoms at rest. Vzz is the tensor's principal value of largest size. A coupling is the size of eQVzz/h, for the isotope's tabulated quadrupole moment Q (Stone, IAEA, INDC(NDS)-0833, 2021). A site's number counts its element's sites in the structure's order.", "The remaining notes are on the crystal's structure and ground state.", "The gap of a halide in r²SCAN+rVV10 is typically 25 to 35% too narrow, by our tests."], "caution": "Some of these results are doubtful; see the notes after them.", "values": {"sites": {"Rb1": {"Vzz_1e21_V_per_m2": -4.23, "asymmetry": 0.2, "isotope": "87Rb", "quadrupole_coupling_size_MHz": 13.7, "highest_NQR_line_MHz": 6.87}, "Rb2": {"Vzz_1e21_V_per_m2": -1.44, "asymmetry": 0.4, "isotope": "87Rb", "quadrupole_coupling_size_MHz": 4.63, "highest_NQR_line_MHz": 2.38}, "Li": {"Vzz_1e21_V_per_m2": 0.111, "asymmetry": 0.25, "isotope": "7Li", "quadrupole_coupling_size_MHz": 0.107, "highest_NQR_line_MHz": 0.054}, "Ge": {"Vzz_1e21_V_per_m2": -5.49, "asymmetry": 0.24, "isotope": "73Ge", "quadrupole_coupling_size_MHz": 26.0, "highest_NQR_line_MHz": 4.32}, "Br1": {"Vzz_1e21_V_per_m2": -6.38, "asymmetry": 0.96, "Vzz_axis": "at 60° to its shortest bond (to Li)", "isotope": "79Br", "quadrupole_coupling_size_MHz": 47.6, "highest_NQR_line_MHz": 27.2}, "Br2": {"Vzz_1e21_V_per_m2": -16.7, "asymmetry": 0.58, "Vzz_axis": "along b", "isotope": "79Br", "quadrupole_coupling_size_MHz": 125, "highest_NQR_line_MHz": 65.8}, "Br3": {"Vzz_1e21_V_per_m2": -11.0, "asymmetry": 0.49, "Vzz_axis": "at 12° to its shortest bond (to Li)", "isotope": "79Br", "quadrupole_coupling_size_MHz": 82.2, "highest_NQR_line_MHz": 42.7}, "Br4": {"Vzz_1e21_V_per_m2": 22.1, "asymmetry": 0.22, "Vzz_axis": "along b (towards a neighbouring Ge)", "isotope": "79Br", "quadrupole_coupling_size_MHz": 165, "highest_NQR_line_MHz": 83.1}, "Br5": {"Vzz_1e21_V_per_m2": -3.18, "asymmetry": 0.86, "Vzz_axis": "along a", "isotope": "79Br", "quadrupole_coupling_size_MHz": 23.8, "highest_NQR_line_MHz": 13.3}}}, "structure": {"cell": {"a": 4.297, "b": 19.478, "c": 13.543}, "sites": [["Rb", "4a", 0, 0.1026, 0], ["Rb", "4a", 0, 0.1283, 0.3843], ["Li", "4a", 0, 0.4362, 0.2302], ["Ge", "4a", 0, 0.2133, 0.6672], ["Br", "4a", 0, 0.0588, 0.634], ["Br", "4a", 0, 0.2775, 0.0301], ["Br", "4a", 0, 0.3071, 0.3076], ["Br", "4a", 0, 0.3461, 0.6878], ["Br", "4a", 0, 0.4994, 0.3853]], "relaxed_in": "r²SCAN+rVV10", "starting_structure": "a calculated one from the Alexandria database"}, "ground_state": {"method": "r²SCAN+rVV10", "program": "dft", "energy_above_hull_meV_per_atom": 26, "magnetic_order": "none"}, "notes_on_the_results": {"notes": ["By Löwdin's projections, Br2's p orbital along the axis of Vzz holds 1.94 electrons, and the two across it 1.76 each on average; Br3's p orbital along the axis of Vzz holds 1.92 electrons, and the two across it 1.78 each on average; Br4's p orbital along the axis of Vzz holds 1.65 electrons, and the two across it 1.92 each on average. These counts move charge from anions to cations, so they compare only between sites with like neighbours, and to about 0.03 electron. In our tests such counts followed large changes of a gradient, but not always those of about 10%.", "Where the asymmetry is near 1, Vzz's sign and axis say little."]}, "run_times": {"this_property": ["r²SCAN+rVV10 single point with electric field gradients (18 atoms, 80 k-points): 17 s on 16 vCPUs (Intel Xeon).", "r²SCAN+rVV10 single point (18 atoms, 80 k-points): 31 s on 16 vCPUs (Intel Xeon).", "Together these used 13 vCPU-minutes."]}}